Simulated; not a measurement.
{"formula": "C10H16Cl2Si2", "space_group": "P2_1/c", "property": "orbital make-up of the electronic states", "method": {"name": "r²SCAN+rVV10, with Löwdin's projections of the states", "program": "our DFT code", "known_error": "In our tests on 61 crystals, our DFT code and VASP agreed within 0.05 eV on a centre and 1 point on a share nine times in ten, but another choice of orbitals often changes a share by 10 to 60% of itself, and typically moves a centre by 0.1 eV, or by 0.3 for an early metal's d and 0.7 for a metal's p."}, "notes": ["Our DFT code projects the states on free atoms' orbitals, made orthogonal by Löwdin's method, and our own script averages over energy, so counts and shares are approximate.", "A shell's centre is the mean energy of the middle 80% of its filled states, over all its element's atoms, and its marks are the means around their 10% and 90% points. Its count includes its share of the bonds, so a formally empty shell has one too.", "Energies are from the valence-band top, and states are counted down to −12 eV, or −17 for Si 3p, C 2p and Cl 3p. A shell may have gaps between its marks, so its centre is a mean and needn't be a level. Weight in a distant band can pull a mark far out, and the centre too.", "The shares of the highest filled and the lowest empty state are means over any states that are degenerate with them. Those within 0.3 eV can differ, since a flatter band nearby can outweigh that state.", "The rest of the states lies in shells that aren't named, such as most elements' outer s, or in no orbital, as between the atoms.", "The remaining notes are on the crystal's structure and ground state.", "In a crystal of molecules, the gap in r²SCAN+rVV10 was typically 35 to 45% narrower than by G₀W₀ in our tests."], "values": {"filled_shells": {"Si 3p": {"electrons_per_atom": 1.9, "centre_eV": null, "lower_mark_eV": null, "upper_mark_eV": -1.0}, "C 2p": {"electrons_per_atom": 3.4, "centre_eV": null, "lower_mark_eV": null, "upper_mark_eV": -0.4}, "H 1s": {"electrons_per_atom": 0.8, "centre_eV": -5.28, "lower_mark_eV": -11.5, "upper_mark_eV": -2.1}, "Cl 3p": {"electrons_per_atom": 5.4, "centre_eV": -1.85, "lower_mark_eV": -4.4, "upper_mark_eV": -0.7}}, "shares_within_0.3_eV_of_the_valence_band_top_percent": {"C 2p": 89, "Cl 3p": 9, "Si 3p": 1, "H 1s": 1, "the rest": 1}, "shares_within_0.3_eV_of_the_conduction_band_bottom_percent": {"C 2p": 77, "Si 3p": 10, "Cl 3p": 4, "H 1s": 1, "the rest": 8}, "shares_of_the_highest_filled_state_percent": {"C 2p": 82, "Cl 3p": 15, "H 1s": 1, "Si 3p": 1, "the rest": 1}, "shares_of_the_lowest_empty_state_percent": {"C 2p": 77, "Si 3p": 11, "Cl 3p": 3, "H 1s": 1, "the rest": 8}}, "structure": {"cell": {"a": 6.351, "b": 10.115, "c": 11.491, "beta": 117.14}, "sites": [["Si", "4e", 0.1023, 0.2176, 0.2316], ["C", "4e", 0.0415, 0.0949, 0.0988], ["C", "4e", 0.1642, 0.7542, 0.248], ["C", "4e", 0.1852, 0.5436, 0.4774], ["C", "4e", 0.2257, 0.0494, 0.0743], ["C", "4e", 0.3543, 0.1637, 0.3869], ["H", "4e", 0.1216, 0.6749, 0.6688], ["H", "4e", 0.2249, 0.6633, 0.2214], ["H", "4e", 0.3085, 0.7047, 0.8361], ["H", "4e", 0.3324, 0.5771, 0.4615], ["H", "4e", 0.3123, 0.0684, 0.4163], ["H", "4e", 0.4042, 0.086, 0.1329], ["H", "4e", 0.3819, 0.235, 0.4639], ["H", "4e", 0.5186, 0.1537, 0.3791], ["Cl", "4e", 0.2029, 0.1079, 0.6718]], "relaxed_in": "r²SCAN+rVV10", "starting_structure": "a measured one from the Crystallography Open Database"}, "ground_state": {"method": "r²SCAN+rVV10", "program": "our DFT code", "energy_above_hull_meV_per_atom": 70, "magnetic_order": "none"}, "notes_on_the_results": {"notes": ["Part of Si 3p lies far down, among the s bands, which pull its lower mark down to −13.1 eV, and can pull its centre too, which comes out at −4.71 eV, so neither is given as a value.", "Part of C 2p lies far down, among the s bands, which pull its lower mark down to −8.3 eV, and can pull its centre too, which comes out at −3.42 eV, so neither is given as a value."]}, "run_times": {"this_property": ["Our DFT code, r²SCAN+rVV10 single point with density of states (60 atoms, 36 k-points, 324-point k-mesh for the density of states): 91 s on 16 vCPUs (AMD EPYC)."]}}